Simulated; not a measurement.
{"formula": "Y2CuAg3", "space_group": "P4mm", "property": "Bader charges", "method": {"name": "r²SCAN, with Bader's analysis of the density", "program": "our DFT code", "known_error": "In our tests on over 100 crystals, our DFT code's and VASP's mean charges of an element differed by 0.01 e in the median, and by about 0.3 e at most, in perchlorates, where our DFT code's match a calculation with all the electrons."}, "notes": ["Sites are numbered by element in the order of the structure's list, and are given only where an element's atoms differ by 0.05 e or more.", "A Bader charge is not an oxidation state: in a salt it's usually smaller, and in an alloy it also counts how the atoms share the space.", "Our own script averages the atoms' charges, and gives any maximum of the density on a bond between two like atoms of a non-metal or metalloid to those atoms.", "Electrons between the atoms, as in an electride, count as an atom's unless the density has a maximum there."], "structure": {"cell": {"a": 3.652, "c": 9.149}, "sites": [["Y", "1a", 0, 0, 0], ["Y", "1b", 0.5, 0.5, 0.485], ["Cu", "1a", 0, 0, 0.3247], ["Ag", "1a", 0, 0, 0.663], ["Ag", "1b", 0.5, 0.5, 0.1714], ["Ag", "1b", 0.5, 0.5, 0.8208]], "relaxed_in": "r²SCAN", "starting_structure": "a calculated one from the Open Quantum Materials Database"}, "values": {"mean_charges_e": {"Y": 1.64, "Cu": -0.76, "Ag": -0.84}, "charges_of_unlike_sites_e": {"Ag1": -0.8, "Ag2": -0.92, "Ag3": -0.81}, "mean_basin_volumes_Å3": {"Y": 15.6, "Cu": 20.1, "Ag": 23.6}}, "ground_state": {"method": "r²SCAN", "program": "our DFT code", "energy_above_hull_meV_per_atom": 44, "magnetic_order": "none"}, "run_times": {"this_property": ["Our DFT code, r²SCAN single point with Bader charges (6 atoms, 726 k-points): 29 s on 4 vCPUs (AMD EPYC)."]}}